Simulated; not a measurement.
{"material": "amorphous SiO₂/largely crystalline HfO₂ with an oxide layer of 50% Ce and 50% Sr", "family": "dipole layers between amorphous silica and largely crystalline hafnia", "design": {"dopant": "Sr", "codopant": "Ce", "share": 50}, "added_cations_1e14_per_cm2": {"Ce": 3.63, "Sr": 3.63}, "method": "Learned potentials made this structure. NEP89 quenched the two films, and PET-MAD relaxed them, and then, with every mass set to 25 u, melted the middle of the stack at 5000 K, held it at 3200 K for 4.5 ps, cooled it to 1400 K in 9 ps and then to 100 K, and relaxed it. r²SCAN at 500 eV (PAW, Γ point, dipole correction) then relaxed it for up to 12 steps, towards 0.12 eV/Å. Atoms tagged 0 stayed where the potentials put them, and those tagged 2 moved as one body. The undoped stacks' and crystalline oxides' values were calculated beforehand in the DFT code, with the same PAW files. A threshold shift is the vacuum step of a blank, which is the same stack with a layer of HfO₂, less this stack's.", "check_against_measurements": "This method missed its check: for six elements, differences between mean shifts were 0.32 V off, where 0.25 was allowed and predicting no change gives 0.44. That supports a large change's direction, and not its size. The other quantities are unchecked. No measured shift was compared for Ce. Measured with Sr alone, in other stacks: the most negative of five caps of unknown dose (Kirsch et al., Applied Physics Letters, 2008), whose shifts were 0.25 to 0.6 V in size (Sivasubramani et al., VLSI Symposium 2007).", "limits": "There is no silicon channel, gate metal or fixed charge, and the layer was put at the interface by hand. The potentials have no explicit long-range electrostatics. PET-MAD's energies favour large dipoles more than r²SCAN's do, so it probably exaggerates differences between layers. The slab's free faces can set its gap. The melt's height is fixed by an assumed volume for each oxide, which the added thickness mostly repeats.", "note": "This is one small glass. Its step scatters from glass to glass by 0.6 to 1.2 V, depending on the layer, so only the mean of many is a prediction. A state's shares are as the DFT code divides it among the atoms, and another division would give other shares.", "zero_of_the_shifts": "The blank only adds HfO₂ to HfO₂, which should shift nothing, yet its vacuum step lies 0.26 ± 0.05 V from that of the stack with no layer, for an unknown cause. So the zero of these shifts is unsure by about that much, and those from the blank were mostly more negative than the measured ones.", "threshold_shift_of_all_cells_V": {"mean": -0.709, "standard_error": 0.071, "cells": 123, "mean_from_the_stack_with_no_layer": -0.44}, "r2SCAN": {"vacuum_step_hafnia_less_silica_eV": -0.357, "slab_gap_eV": 1.357, "highest_filled_state_shares": {"Si": 0.0, "O": 0.93, "Hf": 0.06, "Sr": 0.0, "Ce": 0.01}, "lowest_empty_state_shares": {"Si": 0.0, "O": 0.03, "Hf": 0.0, "Sr": 0.0, "Ce": 0.96}, "threshold_shift_V": -1.496, "largest_force_left_eV_per_angstrom": 0.459, "dopants": {"Ce": {"effective_coordination_number": 5.33, "oxygen_bond_angstrom": 2.245, "share_of_its_oxygens_on_Si": 0.24, "share_of_its_oxygens_on_Hf": 0.65}, "Sr": {"effective_coordination_number": 5.36, "oxygen_bond_angstrom": 2.531, "share_of_its_oxygens_on_Si": 0.35, "share_of_its_oxygens_on_Hf": 0.7}}, "Si_O_Si_bridges": 44, "oxygens_on_one_Si": 8, "O_O_bonds": 0}, "structure_from_the_learned_potentials": {"cell_angstrom": [10.5, 10.5, 29.0], "elements": "Si Si Si O O O O O Si O O O O O O O O O Si O Si O O O Si O O O O O Si O Si O O Si Si O Si Si Si O O O Si O O O Si O O Si O Si Si O O O O O O O O Si O O O Si Si O Si Si Hf O O Hf Hf O Hf O O O O O O Hf O Hf O Hf Hf O O Hf Hf O O O O Hf O O Hf O O O O Hf Hf Hf O Hf O O O O O Hf O O O O O Hf O Hf Hf O Hf O O O Hf O Hf O O O O O Hf O O O O Sr Sr Ce O O O Ce Ce O Sr O O O O O Ce O Sr O", "tags": "10100011001001011011010010101011010110001111011001101101000110010101100012212221222112122222121212221112112111221111212111212122111122222121112111111111111111111111", "positions_angstrom": [[4.589, 8.462, 11.157], [5.356, 6.507, 5.726], [5.437, 1.763, 9.084], [4.18, 5.397, 5.565], [1.628, 4.806, 5.494], [1.114, 8.47, 7.66], [4.628, 2.749, 10.039], [4.768, 3.806, 12.502], [8.049, 5.33, 5.938], [6.78, 2.412, 8.391], [7.555, 0.794, 11.938], [6.089, 2.103, 5.874], [2.906, 4.525, 7.79], [4.925, 1.06, 12.597], [0.042, 10.028, 5.862], [8.351, 3.279, 11.463], [4.134, 7.229, 12.112], [6.75, 5.894, 5.133], [3.027, 5.588, 9.008], [9.864, 1.536, 12.827], [1.043, 8.726, 6.068], [5.269, 8.005, 9.749], [2.514, 9.02, 5.509], [9.442, 9.755, 8.194], [0.432, 1.709, 9.384], [4.476, 9.098, 7.412], [3.282, 9.408, 10.881], [7.927, 3.803, 6.447], [1.266, 10.203, 12.453], [8.487, 1.21, 6.643], [8.854, 4.803, 11.182], [1.699, 0.915, 10.051], [0.017, 8.71, 8.818], [10.49, 4.813, 11.648], [3.513, 2.834, 5.853], [0.665, 0.848, 13.529], [8.821, 1.734, 11.603], [0.571, 7.324, 5.408], [4.574, 1.642, 6.226], [4.758, 7.742, 8.246], [4.097, 3.872, 11.071], [9.583, 1.294, 10.212], [5.807, 9.234, 11.926], [3.734, 9.166, 17.306], [0.358, 5.767, 5.847], [0.644, 3.278, 9.572], [0.721, 9.035, 10.25], [5.62, 6.753, 7.309], [9.351, 6.058, 8.373], [1.638, 5.662, 9.859], [8.895, 5.025, 9.541], [4.083, 9.208, 5.832], [4.168, 5.193, 10.092], [1.187, 4.325, 10.667], [9.804, 0.37, 7.066], [9.668, 7.404, 9.214], [4.896, 7.964, 5.107], [0.142, 5.61, 7.468], [4.504, 1.344, 7.83], [5.814, 0.514, 10.039], [2.474, 3.687, 11.389], [0.369, 1.413, 7.77], [4.37, 0.25, 5.408], [3.478, 7.093, 13.644], [9.456, 5.36, 5.112], [4.068, 8.422, 14.411], [3.315, 7.041, 8.413], [1.815, 10.067, 10.93], [6.012, 0.362, 11.662], [8.207, 6.273, 7.259], [3.06, 4.377, 6.166], [7.349, 2.369, 6.855], [9.919, 7.742, 18.464], [9.942, 5.222, 23.837], [6.446, 8.028, 23.892], [8.076, 10.341, 19.401], [1.196, 9.18, 23.461], [9.944, 10.472, 23.838], [8.193, 3.929, 23.466], [4.603, 1.385, 18.169], [1.194, 7.71, 22.07], [1.192, 5.185, 21.879], [2.943, 5.222, 23.832], [4.586, 6.54, 18.287], [8.486, 6.276, 18.054], [2.944, 1.346, 22.362], [9.947, 6.392, 20.24], [8.196, 9.179, 23.465], [6.441, 2.779, 23.893], [6.443, 1.343, 22.368], [1.194, 3.93, 23.46], [8.192, 2.458, 22.079], [6.367, 3.841, 20.161], [2.945, 6.596, 22.362], [8.251, 4.97, 19.725], [4.702, 10.435, 21.88], [6.464, 6.351, 20.11], [2.945, 8.032, 23.888], [4.699, 5.186, 21.881], [4.694, 3.929, 23.463], [1.106, 6.41, 18.357], [2.833, 6.872, 16.517], [1.397, 0.064, 19.682], [8.195, 7.709, 22.076], [10.263, 7.694, 16.334], [5.654, 1.889, 15.411], [8.193, 5.182, 21.882], [4.372, 5.522, 16.363], [9.182, 9.173, 15.589], [2.895, 2.826, 17.902], [4.697, 7.71, 22.074], [9.942, 1.343, 22.365], [2.961, 3.899, 19.642], [9.922, 3.818, 19.906], [1.638, 1.21, 18.05], [6.048, 9.48, 18.728], [8.193, 10.433, 21.883], [6.361, 2.629, 18.573], [6.443, 5.22, 23.839], [9.927, 0.727, 19.992], [8.292, 8.406, 19.561], [6.183, 6.313, 16.168], [1.192, 10.435, 21.878], [1.079, 4.91, 19.718], [9.947, 8.031, 23.888], [4.621, 0.027, 19.772], [4.698, 9.18, 23.463], [1.192, 2.458, 22.071], [2.8, 7.638, 18.599], [8.222, 5.976, 12.028], [6.443, 1.115, 20.209], [7.941, 3.725, 18.125], [6.445, 6.593, 22.366], [4.695, 2.46, 22.073], [9.943, 6.594, 22.364], [6.444, 10.47, 23.841], [2.945, 10.472, 23.831], [3.217, 3.744, 16.055], [2.942, 2.782, 23.886], [1.113, 8.914, 18.577], [4.726, 5.105, 19.793], [2.984, 1.214, 20.292], [9.944, 2.781, 23.89], [3.158, 9.175, 19.921], [4.169, 5.803, 14.335], [9.842, 2.239, 17.925], [0.952, 5.536, 15.993], [2.436, 9.144, 15.648], [0.203, 10.461, 14.846], [9.216, 9.668, 17.688], [2.958, 6.384, 20.25], [6.689, 7.48, 17.974], [5.54, 0.079, 16.397], [1.792, 1.939, 13.815], [10.34, 7.437, 12.296], [3.503, 0.425, 15.347], [1.865, 7.168, 13.758], [8.856, 8.259, 13.904], [1.143, 3.869, 17.818], [7.476, 1.09, 17.816], [3.983, 2.361, 14.08], [7.117, 9.065, 15.943], [6.719, 7.172, 13.785], [4.916, 4.028, 17.937]]}, "structure_after_r2SCAN": {"cell_angstrom": [10.5, 10.5, 29.0], "elements": "Si Si Si O O O O O Si O O O O O O O O O Si O Si O O O Si O O O O O Si O Si O O Si Si O Si Si Si O O O Si O O O Si O O Si O Si Si O O O O O O O O Si O O O Si Si O Si Si Hf O O Hf Hf O Hf O O O O O O Hf O Hf O Hf Hf O O Hf Hf O O O O Hf O O Hf O O O O Hf Hf Hf O Hf O O O O O Hf O O O O O Hf O Hf Hf O Hf O O O Hf O Hf O O O O O Hf O O O O Sr Sr Ce O O O Ce Ce O Sr O O O O O Ce O Sr O", "tags": "10100011001001011011010010101011010110001111011001101101000110010101100012212221222112122222121212221112112111221111212111212122111122222121112111111111111111111111", "positions_angstrom": [[4.686, 8.534, 11.073], [5.356, 6.507, 5.726], [5.467, 1.731, 9.076], [4.18, 5.397, 5.565], [1.628, 4.806, 5.494], [1.114, 8.47, 7.66], [4.687, 2.712, 10.049], [4.961, 3.985, 12.391], [8.049, 5.33, 5.938], [6.78, 2.412, 8.391], [7.806, 0.652, 11.886], [6.089, 2.103, 5.874], [2.906, 4.525, 7.79], [5.25, 1.159, 12.536], [0.042, 10.028, 5.862], [8.374, 3.205, 11.409], [4.153, 7.297, 11.927], [6.75, 5.894, 5.133], [3.052, 5.588, 8.998], [10.071, 1.678, 12.804], [1.043, 8.726, 6.068], [5.37, 8.042, 9.686], [2.514, 9.02, 5.509], [9.442, 9.755, 8.194], [0.555, 1.73, 9.342], [4.476, 9.098, 7.412], [3.427, 9.514, 10.746], [7.927, 3.803, 6.447], [1.423, 10.347, 12.31], [8.487, 1.21, 6.643], [8.918, 4.715, 11.134], [1.856, 0.929, 9.888], [0.017, 8.71, 8.818], [10.541, 4.664, 11.611], [3.513, 2.834, 5.853], [0.929, 0.986, 13.411], [8.99, 1.713, 11.591], [0.571, 7.324, 5.408], [4.574, 1.642, 6.226], [4.758, 7.742, 8.246], [4.206, 3.908, 11.006], [9.76, 1.284, 10.215], [5.93, 9.236, 11.883], [4.365, 9.398, 17.146], [0.358, 5.767, 5.847], [0.791, 3.293, 9.507], [0.822, 9.053, 10.196], [5.62, 6.753, 7.309], [9.351, 6.058, 8.373], [1.696, 5.673, 9.902], [8.94, 4.972, 9.5], [4.083, 9.208, 5.832], [4.259, 5.189, 9.992], [1.292, 4.29, 10.665], [9.804, 0.37, 7.066], [9.689, 7.394, 9.231], [4.896, 7.964, 5.107], [0.142, 5.61, 7.468], [4.504, 1.344, 7.83], [5.96, 0.496, 9.994], [2.601, 3.687, 11.366], [0.369, 1.413, 7.77], [4.37, 0.25, 5.408], [3.497, 7.158, 13.451], [9.456, 5.36, 5.112], [3.494, 8.691, 14.047], [3.315, 7.041, 8.413], [1.942, 10.114, 10.808], [6.232, 0.342, 11.601], [8.207, 6.273, 7.259], [3.06, 4.377, 6.166], [7.349, 2.369, 6.855], [10.467, 7.904, 18.185], [10.504, 5.422, 23.524], [7.008, 8.229, 23.579], [8.617, 10.504, 19.142], [1.758, 9.38, 23.148], [10.506, 10.672, 23.525], [8.755, 4.13, 23.153], [5.177, 1.591, 17.915], [1.756, 7.91, 21.758], [1.755, 5.386, 21.566], [3.505, 5.423, 23.52], [5.142, 6.743, 18.02], [9.042, 6.471, 17.754], [3.506, 1.547, 22.05], [10.494, 6.556, 19.938], [8.758, 9.379, 23.153], [7.003, 2.98, 23.58], [7.005, 1.543, 22.055], [1.756, 4.13, 23.148], [8.754, 2.659, 21.766], [6.945, 4.039, 19.878], [3.507, 6.797, 22.05], [8.823, 5.148, 19.431], [5.265, 10.636, 21.567], [7.031, 6.55, 19.784], [3.507, 8.233, 23.575], [5.262, 5.387, 21.568], [5.257, 4.13, 23.15], [1.649, 6.588, 18.114], [3.33, 7.108, 16.314], [1.963, 0.228, 19.371], [8.757, 7.91, 21.764], [10.788, 7.852, 16.044], [6.191, 2.18, 15.2], [8.755, 5.383, 21.57], [4.862, 5.766, 16.127], [9.585, 9.22, 15.311], [3.462, 2.993, 17.651], [5.259, 7.911, 21.762], [10.504, 1.544, 22.053], [3.525, 4.078, 19.364], [10.471, 3.977, 19.61], [2.243, 1.288, 17.649], [6.643, 9.663, 18.499], [8.756, 10.634, 21.57], [6.923, 2.842, 18.292], [7.006, 5.42, 23.527], [10.499, 0.885, 19.617], [8.9, 8.588, 19.346], [6.689, 6.467, 15.908], [1.755, 10.636, 21.566], [1.628, 5.061, 19.443], [10.509, 8.232, 23.576], [5.161, 0.191, 19.472], [5.26, 9.38, 23.151], [1.754, 2.659, 21.759], [3.351, 7.79, 18.345], [8.338, 5.923, 11.959], [6.991, 1.313, 19.907], [8.504, 3.912, 17.821], [7.008, 6.794, 22.054], [5.257, 2.661, 21.76], [10.506, 6.795, 22.052], [7.007, 10.67, 23.529], [3.508, 10.673, 23.518], [3.753, 3.96, 15.796], [3.504, 2.983, 23.574], [1.687, 9.13, 18.135], [5.288, 5.286, 19.508], [3.521, 1.412, 19.946], [10.507, 2.982, 23.577], [3.654, 9.36, 19.67], [4.621, 6.232, 14.164], [10.38, 2.407, 17.559], [1.426, 5.697, 15.721], [2.745, 9.657, 15.785], [0.508, 10.616, 14.746], [9.622, 9.735, 17.376], [3.529, 6.552, 19.96], [7.232, 7.668, 17.714], [6.154, 0.358, 16.176], [2.086, 2.01, 13.766], [10.589, 7.267, 12.085], [4.065, 0.716, 15.276], [2.003, 6.541, 13.419], [9.226, 8.321, 13.634], [1.708, 3.992, 17.561], [8.012, 1.266, 17.506], [4.355, 2.532, 13.982], [7.514, 9.191, 15.667], [7.025, 7.256, 13.536], [5.458, 4.214, 17.668]]}, "run_times": ["melt and quench of 2 cells with the learned potential PET-MAD, 64 runs (164 atoms): 2,319 to 6,924 s each on 4 vCPUs (AMD EPYC, Intel Xeon).", "r²SCAN relaxation, 128 runs (164 atoms): 512 to 8,379 s each on 16 vCPUs (AMD EPYC, Intel Xeon).", "HSE06 single point, 4 runs (164 atoms): 915 to 1,430 s each on 16 vCPUs (Intel Xeon)."]}